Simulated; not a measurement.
{"formula": "Ba2Pd3SnSb4", "space_group": "P-4m2", "property": "band gap", "method": {"name": "HSE06, without phonons or spin–orbit coupling, but for the values that name the coupling", "program": "dft", "known_error": "In our tests HSE06 closed several narrow gaps, of up to 0.3 eV, and an optical one of 0.75 eV. A zero can also be false where the real crystal has a lower symmetry."}, "values": {"band_gap_eV": 0.0, "band_gap_with_spin_orbit_eV": 0.0}, "structure": {"cell": {"a": 4.859, "c": 10.897}, "sites": [["Ba", "2g", 0, 0.5, 0.257], ["Pd", "1a", 0, 0, 0], ["Pd", "2g", 0, 0.5, 0.6121], ["Sn", "1b", 0.5, 0.5, 0], ["Sb", "1c", 0.5, 0.5, 0.5], ["Sb", "1d", 0, 0, 0.5], ["Sb", "2g", 0, 0.5, 0.8574]], "relaxed_in": "r²SCAN+rVV10", "starting_structure": "a calculated one from the Alexandria database"}, "ground_state": {"method": "r²SCAN+rVV10", "program": "dft", "energy_above_hull_meV_per_atom": 84, "band_gap_eV": 0.0, "band_gap_with_spin_orbit_eV": 0.0, "magnetic_order": "none"}, "notes_on_the_results": {"notes": ["When HSE06 is made self-consistent with spin–orbit coupling, there is still no gap."]}, "run_times": {"this_property": ["HSE06 single point with band energies (10 atoms, 64 k-points, bands at 7 k-points): 48 s on 16 vCPUs (AMD EPYC).", "r²SCAN+SOC single point with band energies (10 atoms, 100 k-points, with a search for the band edges over many further k-points): 37 s on 16 vCPUs (AMD EPYC).", "HSE06+SOC single point with band energies (10 atoms, 64 k-points, bands at 4 k-points): 4.1 min on 32 vCPUs (AMD EPYC).", "r²SCAN single point, 2 runs (10 atoms): 11 s (75 k-points) and 32 s (384 k-points) on 4 vCPUs (Intel Xeon).", "r²SCAN single point with band energies (10 atoms, 192 k-points, bands at 101 k-points): 19 s on 16 vCPUs (AMD EPYC).", "Together these used 2.7 vCPU-hours."]}}